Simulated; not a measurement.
{"formula": "V5Cr4Ir", "space_group": "P4/mmm", "property": "orbital make-up of the electronic states", "method": {"name": "r²SCAN, with Löwdin's projections of the states", "program": "our DFT code", "known_error": "In our tests on 61 crystals, our DFT code and VASP agreed within 0.05 eV on a centre and 1 point on a share nine times in ten, but another choice of orbitals often changes a share by 10 to 60% of itself, and typically moves a centre by 0.1 eV, or by 0.3 for an early metal's d and 0.7 for a metal's p."}, "notes": ["Our DFT code projects the states on free atoms' orbitals, made orthogonal by Löwdin's method, and our own script averages over energy, so counts and shares are approximate.", "A shell's centre is the mean energy of the middle 80% of its filled states, over all its element's atoms, and its marks are the means around their 10% and 90% points. Its count includes its share of the bonds, so a formally empty shell has one too.", "Energies are from the Fermi level, and states are counted down to −12 eV, or −17 for V 3d and Cr 3d. A shell may have gaps between its marks, so its centre is a mean and needn't be a level. Weight in a distant band can pull a mark far out, and the centre too.", "Densities of states are of both spins, and are converged to about 5%, except beside narrow peaks and in dips. Those at the Fermi level are averaged over about 0.1 eV, so beside a steep edge they take in its tail.", "The rest of the states lies in shells that aren't named, such as most elements' outer s, or in no orbital, as between the atoms. Most metals' empty p shells aren't projected on, so their neighbours' counts and shares take in part of that weight.", "These states are calculated without spin–orbit coupling, which would split Ir 5d.", "The remaining notes are on the crystal's structure and ground state.", "r²SCAN puts the magnetic metals Cr, Fe and Co too low in energy beside many of their compounds, so one that has been made can seem unstable, most of all where that element is among its competing phases.", "r²SCAN can give a metal moments that are too large, or that the real one lacks, and can choose the wrong order."], "values": {"filled_shells": {"V 3d": {"electrons_per_atom": 3.9, "centre_eV": -1.85, "lower_mark_eV": -3.9, "upper_mark_eV": -0.4}, "Cr 3d": {"electrons_per_atom": 5.2, "centre_eV": -1.72, "lower_mark_eV": -3.3, "upper_mark_eV": -0.5}, "Ir 5d": {"electrons_per_atom": 7.9, "centre_eV": -4.15, "lower_mark_eV": -5.7, "upper_mark_eV": -2.0}}, "states_at_the_fermi_level_per_eV_per_atom": 0.64, "mean_states_per_eV_per_atom_in_ranges_from_the_fermi_level": {"−1.5 to 0 eV": 1.34, "−0.3 to 0 eV": 0.81, "0 to 0.3 eV": 0.65, "0 to 1.5 eV": 0.76}, "shares_at_the_fermi_level_percent": {"V 3d": 55, "Cr 3d": 26, "Ir 5d": 4, "the rest": 15}, "states_at_the_fermi_level_per_eV_per_atom_of_its_element": {"V 3d": 0.7, "Cr 3d": 0.42, "Ir 5d": 0.27}}, "structure": {"cell": {"a": 2.943, "c": 14.824}, "sites": [["V", "1a", 0, 0, 0], ["V", "2g", 0, 0, 0.198], ["V", "2g", 0, 0, 0.391], ["Cr", "2h", 0.5, 0.5, 0.0992], ["Cr", "2h", 0.5, 0.5, 0.298], ["Ir", "1d", 0.5, 0.5, 0.5]], "relaxed_in": "r²SCAN", "starting_structure": "a calculated one from the Alexandria database"}, "ground_state": {"method": "r²SCAN", "program": "our DFT code", "energy_above_hull_meV_per_atom": 102, "magnetic_order": "ferrimagnetic"}, "notes_on_the_results": {"notes": ["Within 1.5 eV of the Fermi level the density of states, per eV and atom and averaged over about 0.1 eV, is highest (1.77) at −1.10 eV. Within 1.5 eV of the Fermi level it is lowest (0.49) at +0.45 eV."]}, "run_times": {"this_property": ["Our DFT code, r²SCAN single point with density of states (10 atoms, 432 k-points, 2,420-point k-mesh for the density of states, spin-polarised): 44 s on 16 vCPUs (AMD EPYC)."]}}